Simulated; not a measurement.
{"formula": "YBi2O4Se", "space_group": "P4/mmm", "property": "plasma frequency and Fermi velocity", "method": {"name": "r²SCAN", "program": "The DFT code and BoltzTraP2 26.3.1", "known_error": "In our tests on 28 metals, its plasma frequencies missed the measured ones by 13% in the median and were mostly too high, most of all in the magnets Fe and FeSn, at 1.7 and 2.6 times the measured."}, "notes": ["BoltzTraP2 interpolated the bands from 220 irreducible k-points. The sums over the Fermi surface are at 300 K, without spin–orbit coupling. The plasma frequency is Drude's, unscreened. All electrons are taken to have one mean free path λ, which isn't calculated. Correlations that make electrons heavier are left out.", "These are the figures of the magnetic order that is given, and can change much with that order.", "The remaining notes are on the crystal's structure and ground state.", "Without a U, r²SCAN can turn an insulating oxide or halide with moments into a metal.", "r²SCAN can give a metal moments that are too large, or that the real one lacks, and can choose the wrong order."], "caution": "The crystal's structure or ground state is in some doubt; see the notes after the results.", "structure": {"cell": {"a": 3.843, "c": 9.245}, "sites": [["Y", "1a", 0, 0, 0], ["Bi", "2h", 0.5, 0.5, 0.2715], ["O", "4i", 0, 0.5, 0.1493], ["Se", "1b", 0, 0, 0.5]], "relaxed_in": "r²SCAN", "starting_structure": "a calculated one from the Alexandria database"}, "values": {"plasma_frequency_eV": 2.13, "rms_fermi_velocity_1e5_m_per_s": 3.8, "resistivity_times_mean_free_path_1e-16_ohm_m2": 49.9, "lowest_plasma_frequency_eV": 0.38, "highest_plasma_frequency_eV": 2.59, "resistivity_times_mean_free_path_along_best_axis_1e-16_ohm_m2": 33.9, "resistivity_times_mean_free_path_along_worst_axis_1e-16_ohm_m2": 805}, "ground_state": {"method": "r²SCAN", "program": "dft", "energy_above_hull_meV_per_atom": 45, "magnetic_order": "antiferromagnetic", "kind_of_order_is_decided_in_this_method": false}, "notes_on_the_results": {"notes": ["The plasma frequency is 2.59 eV in the ab plane and 0.38 along c, with a root mean square of 2.13. On their own k-mesh, these sums have 0.20 states per eV and atom at the Fermi level.", "The resistivity times λ is 33.9 × 10⁻¹⁶ Ω m² in the ab plane and 805 along c, with a harmonic mean of 49.9.", "The remaining notes are on the crystal's structure and ground state.", "The magnetic order is undecided, since the lowest states are too close to rank with confidence."]}, "run_times": {"this_property": ["r²SCAN single point with band energies, 5 runs (16 atoms, 324 k-points, spin-polarised): from 21 s (bands at 44 k-points) to 46 s (bands at 320 k-points) on 16 vCPUs (AMD EPYC), summing to 2.5 min.", "BoltzTraP2, band interpolation and Boltzmann transport, 3 runs (16 atoms): from 4 s (10 bands, 44 irreducible k-points) to 4 s (12 bands, 220 irreducible k-points) on 4 vCPUs (AMD EPYC), summing to 12 s.", "Together these used 40 vCPU-minutes."]}}